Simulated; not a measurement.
{"formula": "PrNi", "space_group": "Cmcm", "property": "relaxed structure and ground state", "method": {"name": "revPBE", "program": "our DFT code", "in_general": "The crystal is relaxed with density functional theory in our DFT code, a plane-wave PAW code, using revPBE, a GGA functional, with spin. DFT starts from a learned potential's guess (PET-MAD or PET-OMat) where that lies near the starting structure, and from the starting structure too where the guess goes far. A few collinear magnetic orders are tried wherever a moment survives, and the relaxation keeps the starting symmetry unless such an order lowers it. All this is at 0 K, for perfectly ordered crystals, without zero-point energy, spin–orbit coupling, a Hubbard U or long-range dispersion forces.", "caveats": ["Holding 4f in the core can leave false steps in formation energy against La and Lu, which keep it in the valence. We haven't measured them in revPBE. A frozen 4f shell overstates the lanthanides' contraction. In our r²SCAN tests against measured cells, insulators' volumes were typically 2% too large with Pr or Nd and 1 to 2% too small with Dy to Tm, against 0.5% too large with Y, La or Lu.", "Our PAW files hold the 4f electrons of Pr in the core, as those of a trivalent ion, so its 4f moments and levels are left out unless a method treats that shell by name."]}, "notes": ["Pr is calculated as trivalent, with its 4f electrons held in the core, so their moment and levels are left out. Its PAW file is pslibrary's, regenerated by Quantum ESPRESSO 7.5's atomic code with an added f projector that was set by agreement with VASP.", "Holding 4f in the core can leave false steps in formation energy against La and Lu, which keep it in the valence. We haven't measured them in revPBE. A frozen 4f shell overstates the lanthanides' contraction. In our r²SCAN tests against measured cells, insulators' volumes were typically 2% too large with Pr or Nd and 1 to 2% too small with Dy to Tm, against 0.5% too large with Y, La or Lu."], "structure": {"cell": {"a": 3.924, "b": 10.873, "c": 4.358}, "sites": [["Pr", "4c", 0, 0.1374, 0.25], ["Ni", "4c", 0, 0.4315, 0.25]], "relaxed_in": "revPBE", "starting_structure": "a measured one from the Crystallography Open Database", "before_relaxation": {"space_group": "Cmcm", "cell": {"a": 3.831, "b": 10.543, "c": 4.369}, "sites": [["Pr", "4c", 0, 0.1382, 0.25], ["Ni", "4c", 0, 0.4276, 0.25]]}}, "values": {"volume_Å3_per_atom": 23.24, "density_g_per_cm3": 7.13, "formation_energy_eV_per_atom": -0.288, "band_gap_eV": 0.0, "magnetic_order_without_4f_moments": "none"}, "measured": ["Measured at an unlisted temperature: a = 3.831 Å, b = 10.543 Å and c = 4.369 Å (Physical Review B 68, 134452, 2003; COD 1534001). The relaxed volume is 5.4% larger. In the measured cell, the relaxed fractional coordinates put every atom within 0.05 Å of its measured place."], "notes_on_the_results": {"notes": ["Relaxed PrNi: space group Cmcm, 4 atoms in the primitive cell, 23.24 Å³ per atom, 7.13 g/cm³", "Neighbours: Pr has 7 Ni (2 at 2.98, 4 at 3.03 and 1 at 3.20 Å) and 8 Pr (2 at 3.70, 4 at 3.82 and 2 at 3.92 Å). Ni has 2 Ni at 2.64 Å (111° apart) and 7 Pr (2 at 2.98, 4 at 3.03 and 1 at 3.20 Å).", "Formation energy: −0.288 eV per atom, from double hcp Pr (space group P6_3/mmc) and ferromagnetic fcc Ni (space group Fm-3m).", "Magnetism: no moments. No lower state came from starting with parallel or opposed spins. Pr's 4f moment is left out, since its 4f electrons are held in the core.", "Band gap (revPBE): none, so it is a metal. The density of states at the Fermi level, averaged over about 0.1 eV, is 0.85 per eV per atom."]}, "run_times": {"this_calculation": ["Our DFT code, revPBE single point, 16 runs: from 2 s (4 atoms, 320 k-points, light settings) to 15 s (4 atoms, 320 k-points, spin-polarised, light settings) on 4 vCPUs (AMD EPYC), summing to 2.4 min.", "Our DFT code, revPBE relaxation (4 atoms, 480 k-points, 7 steps): 19 s on 4 vCPUs (AMD EPYC).", "Our DFT code, revPBE relaxation (4 atoms, 2,160 k-points, 9 steps): 48 s on 16 vCPUs (Intel Xeon).", "Our DFT code, revPBE single point with band energies (4 atoms, 480 k-points, bands at 358 k-points): 8 s on 4 vCPUs (AMD EPYC).", "Together these used 24 vCPU-minutes."]}}